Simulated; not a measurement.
{"formula": "Ba2InSbAs", "space_group": "P2_1/m", "property": "plasma frequency and Fermi velocity", "method": {"name": "r²SCAN+rVV10", "program": "The DFT code and BoltzTraP2 26.3.1", "known_error": "In our tests on 28 metals, its plasma frequencies missed the measured ones by 13% in the median and were mostly too high, most of all in the magnets Fe and FeSn, at 1.7 and 2.6 times the measured."}, "notes": ["BoltzTraP2 interpolated the bands from 172 irreducible k-points. The sums over the Fermi surface are at 300 K, without spin–orbit coupling. The plasma frequency is Drude's, unscreened. All electrons are taken to have one mean free path λ, which isn't calculated. Correlations that make electrons heavier are left out."], "structure": {"cell": {"a": 8.29, "b": 4.619, "c": 10.133, "beta": 110.36}, "sites": [["Ba", "2e", 0.1478, 0.25, 0.3883], ["Ba", "2e", 0.2499, 0.25, 0.9811], ["In", "2e", 0.5146, 0.25, 0.676], ["Sb", "2e", 0.6861, 0.25, 0.2816], ["As", "2e", 0.839, 0.25, 0.8291]], "relaxed_in": "r²SCAN+rVV10", "starting_structure": "a calculated one from the Alexandria database"}, "values": {"plasma_frequency_eV": 1.54, "rms_fermi_velocity_1e5_m_per_s": 2.51, "resistivity_times_mean_free_path_1e-16_ohm_m2": 57.3, "lowest_plasma_frequency_eV": 1.09, "highest_plasma_frequency_eV": 1.77, "resistivity_times_mean_free_path_along_best_axis_1e-16_ohm_m2": 43.1, "resistivity_times_mean_free_path_along_worst_axis_1e-16_ohm_m2": 83.1}, "ground_state": {"method": "r²SCAN+rVV10", "program": "dft", "energy_above_hull_meV_per_atom": 93, "magnetic_order": "none"}, "notes_on_the_results": {"notes": ["The plasma frequency is 1.77 eV at 9° from the normal to the bc plane, 1.68 along b and 1.09 at 9° from c, with a root mean square of 1.54. On their own k-mesh, these sums have 0.53 states per eV and atom at the Fermi level.", "The resistivity times λ is 43.1 × 10⁻¹⁶ Ω m² at 9° from the normal to the bc plane, 58.4 along b and 83.1 at 9° from c, with a harmonic mean of 57.3."]}, "run_times": {"this_property": ["r²SCAN+rVV10 single point with band energies, 3 runs (10 atoms, 120 k-points): from 9 s (bands at 63 k-points) to 35 s (bands at 320 k-points) on 16 vCPUs (AMD EPYC), summing to 64 s.", "BoltzTraP2, band interpolation and Boltzmann transport, 2 runs (10 atoms, 3 bands): 3 s (63 irreducible k-points) and 3 s (172 irreducible k-points) on 4 vCPUs (AMD EPYC).", "Together these used 17 vCPU-minutes."]}}